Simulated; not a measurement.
{"formula": "GaP", "space_group": "F-43m", "property": "the optical frequencies, with the atoms that move in each", "method": {"name": "lattice dynamics at Γ, starting from the crystal as relaxed in RPBE", "program": "our DFT code", "run_in": "RPBE", "as_run": ["Our DFT code calculated the vibrations at Γ by perturbation theory in RPBE, for the relaxed crystal."], "in_general": "The harmonic frequencies at the zone centre of the primitive cell are calculated in the ground state's own method and magnetic order, for a metal or an insulator. They leave out the longitudinal shift, anharmonicity and the rest of the zone, so they can't show that a crystal is stable. Against 15 or more crystals' measurements, r²SCAN's and HSE06's highest frequency was typically 2 or 3% off, more if soft. Our DFT code gives the force constants, or VASP the forces on displaced atoms, from which our own scripts take them. The scripts impose the crystal's symmetry and the acoustic sum rule, and find the modes."}, "notes": ["Our DFT code calculated the vibrations at Γ by perturbation theory in RPBE, for the relaxed crystal."], "structure": {"cell": {"a": 5.555}, "sites": [["Ga", "4a", 0, 0, 0], ["P", "4c", 0.25, 0.25, 0.25]], "relaxed_in": "RPBE", "starting_structure": "a measured one from the Crystallography Open Database"}, "values": {"lowest_optical_vibration_at_Γ_in_cm⁻¹": 336, "highest_vibration_at_Γ_without_the_longitudinal_shift_in_cm⁻¹": 336}, "notes_on_the_results": {"notes": ["Optical vibrations at Γ in cm⁻¹: 336 (×3). Its kinetic energy is 69% P and 31% Ga. In a polar crystal these are the transverse frequencies.", "Each element's frequency in cm⁻¹, if one of its atoms moved in every primitive cell, all in step, with the other atoms held, as a root mean square over sites and directions: Ga 186 and P 280. That leaves out the forces between an atom and its own copies, the nearest 3.9 Å away, so an atom that moved alone could be far faster. The root mean square of all the frequencies at Γ, with the three acoustic ones as zero, is 238 cm⁻¹."]}, "run_times": {"this_calculation": ["Our DFT code, RPBE DFPT Γ-point phonons with their ground state (2 atoms, 8×8×8 k-mesh): 3 s on 4 vCPUs (Intel Xeon)."]}}